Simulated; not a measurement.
{"formula": "Ca3AsN", "space_group": "Pnma", "property": "point defect", "of": {"defect": "C on As's site"}, "method": {"name": "r²SCAN supercell at one k-point, searched from several starting structures in PBEsol, corrected for its size, and set against HSE06's band edges", "program": "VASP 6.6.1, with our DFT code for the band edges and the permittivity, and pydefect 0.10.1 for the correction", "known_error": "Twenty-four acceptors' levels were 0.26 eV from measured ones on average, and mostly too deep; formation energies were 0.5 eV off for Schottky and Frenkel pairs, nearly all in halides, and a like calculation of neutral oxygen vacancies was 0.8 eV off."}, "notes": ["Charges from +1 to −1 were calculated, in a supercell of 60 atoms whose images lie 9.5 Å apart. There, at one mean-value k-point, away from Γ, VASP relaxed nine defect structures with PBEsol, and then, with r²SCAN, the best at each charge that the defect held. A relaxation stops, often at its first step in the second functional, once it is predicted to gain under 4 meV more in the first or 8 meV in the second, and that gain is counted. One that runs out of steps may have up to 50 meV left. The size correction (after Kumagai and Oba) uses a static permittivity of 23 to 26 by axis.", "N₂ is taken as no richer than at 1000 K and 1 bar, and all else is at 0 K.", "The remaining notes are on the crystal's structure and ground state.", "The gap in r²SCAN is typically 20 to 30% too narrow, by our tests."], "values": {"host_band_gap_eV": 1.7, "stable_charges": [1, 0, -1], "transition_levels": [{"charges": "+1/0", "above_valence_band_eV": 0.11, "below_conduction_band_eV": 1.59}, {"charges": "0/-1", "above_valence_band_eV": 0.57, "below_conduction_band_eV": 1.13}], "formation_energy_with_fermi_level_at_valence_band_top_eV": {"+1": 2.58, "0": 2.69, "-1": 3.27}, "formation_energy_with_fermi_level_in_mid_gap_eV": 2.42, "growth_for_these_energies": {"favours_the_defect": "most", "chemical_potentials_from_elements_at_0_K_eV": {"C": -0.47, "As": -3.79}, "in_equilibrium_with": ["elemental Ca", "solid Ca₂C₃ from our own calculations", "solid Ca₂N from the Materials Project"]}, "unpaired_electrons": {"+1": 2, "0": 1, "-1": 0}, "capture_of_a_carrier": {"charge_before": 0, "captures": "electron", "zero_phonon_line_eV": 1.13, "relaxation_energy_eV": 0.41, "mean_phonon_energy_meV": 39, "huang_rhys_factor": 10.6, "classical_barrier_to_nonradiative_capture_eV": 0.31, "emission_peak_if_radiative_eV": 0.71, "emission_width_at_300_K_eV": 0.37}}, "structure": {"cell": {"a": 6.699, "b": 9.502, "c": 6.701}, "sites": [["Ca", "4c", 0.0062, 0.25, 0.0396], ["Ca", "8d", 0.2186, 0.0204, 0.7186], ["As", "4c", 0.4834, 0.25, -0.0019], ["N", "4a", 0, 0, 0]], "relaxed_in": "r²SCAN", "starting_structure": "a measured one from the Crystallography Open Database"}, "ground_state": {"method": "r²SCAN", "program": "our DFT code", "energy_above_hull_meV_per_atom": 0, "magnetic_order": "none"}, "notes_on_the_results": {"notes": ["Aligned by the mean electrostatic potential, HSE06's valence-band top lies 0.32 eV below r²SCAN's, and its conduction-band bottom 0.13 eV above r²SCAN's, whose gap is 1.25 eV with the supercell's settings. Unless it is said below, a deep level stays put while those edges move, so its depth changes by that edge's shift.", "At a charge of −1, it has 9 Ca at 2.63 to 3.76 Å, where As had 10 Ca at 3.06 to 3.61 Å (of which 1 Ca is now 3.79 Å away). At a charge of 0, with one unpaired electron and 69% of the atoms' spin on one C, it has 8 Ca at 2.62 to 3.51 Å, where As had 10 Ca at 3.06 to 3.61 Å (of which 2 Ca are now 3.80 to 3.87 Å away). At a charge of +1, with two unpaired electrons and 67% of the atoms' spin on one C, it has 9 Ca at 2.79 to 3.80 Å, where As had 10 Ca at 3.06 to 3.61 Å (of which 1 Ca is now 3.82 Å away).", "At a charge of 0 the defect can capture an electron from the conduction-band bottom, which frees 1.13 eV. The atoms then move, by 1.9 amu^½ Å in mass-weighted distance, and give 0.41 eV to phonons, so the emission peaks at 0.71 eV. Of that relaxation, 0.17 eV is the correction for the cell's size, mostly for the ions' polarisation beyond it. The motion and its forces are only those within the cell. By the forces that set off that motion, the phonons' mean energy is 39 meV, and so the Huang–Rhys factor is 11. That makes the band 0.30 eV wide at half its height in the cold, and 0.37 eV at 300 K. The two states' parabolas cross 0.31 eV up, which is the classical barrier to capture without light. Any error in HSE06's gap passes into these energies. Stiff modes rule the phonons' mean energy, so the Huang–Rhys factor is a lower bound. In our tests in GaN, this method's emission peaks were 0.15 to 0.9 eV too low.", "The level (+1/0) lies inside r²SCAN's own valence band, and would leave the gap if it moved with that edge to HSE06's. The level (+1/0) lies so near the valence-band top that the charge +1 may not be stable. Each charge's spin was chosen at a k-point that splits degenerate levels, and in PBEsol unless another came close there, so a higher one may be the true one. Only the nearest neighbours are listed, so longer bonds may be left out."]}, "run_times": {"this_property": ["Our DFT code, r²SCAN single point (20 atoms, 24 k-points): 12 s on 4 vCPUs (Intel Xeon).", "Our DFT code, HSE06 single point (20 atoms, 32 k-points): 69 s on 32 vCPUs (Intel Xeon).", "Our DFT code, r²SCAN single point with band energies (20 atoms, 54 k-points, bands at 4 k-points): 23 s on 4 vCPUs (Intel Xeon).", "Our DFT code, r²SCAN DFPT Γ-point phonons, permittivity and Born charges with their ground state (20 atoms, 72 k-points, further k-points of its own for the field's response): 3.4 min on 16 vCPUs (AMD EPYC).", "pydefect, finite-size charge corrections, 16 runs: 2 to 3 s each on 4 vCPUs (AMD EPYC), summing to 36 s.", "Its runs, timed or not, include those on the perfect crystal, and any on an element, but not those behind its hull of competing phases."]}}